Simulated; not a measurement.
{"formula": "Cs2Pb2Te2Se", "space_group": "C2/m", "property": "Bader charges", "method": {"name": "r²SCAN+rVV10, with Bader's analysis of the density", "program": "our DFT code", "known_error": "In our tests on over 100 crystals, our DFT code's and VASP's mean charges of an element differed by 0.01 e in the median, and by about 0.3 e at most, in perchlorates, where our DFT code's match a calculation with all the electrons."}, "notes": ["A Bader charge is not an oxidation state: in a salt it's usually smaller, and in an alloy it also counts how the atoms share the space.", "Our own script averages the atoms' charges, and gives any maximum of the density on a bond between two like atoms of a non-metal or metalloid to those atoms.", "The values leave out spin–orbit coupling.", "The remaining notes are on the crystal's structure and ground state.", "Without spin–orbit coupling, the gap in r²SCAN+rVV10 of a compound of Pb, Bi or Po can be far wider than the real one, as it is in PbTe and Bi₂Te₃.", "With spin–orbit coupling a gap in r²SCAN+rVV10 is usually too narrow, so it needn't be nearer the real one than the gap without."], "structure": {"cell": {"a": 15.085, "b": 5.712, "c": 8.272, "beta": 121.92}, "sites": [["Cs", "4i", 0.45, 0, 0.6924], ["Pb", "4i", 0.2084, 0, 0.1061], ["Te", "4i", 0.1863, 0, 0.7163], ["Se", "2a", 0, 0, 0]], "relaxed_in": "r²SCAN+rVV10", "starting_structure": "a calculated one from the Alexandria database"}, "values": {"mean_charges_e": {"Cs": 0.78, "Pb": 0.65, "Te": -0.9, "Se": -1.07}, "mean_basin_volumes_Å3": {"Cs": 41.9, "Pb": 32.9, "Te": 55.5, "Se": 41.8}}, "ground_state": {"method": "r²SCAN+rVV10", "program": "our DFT code", "energy_above_hull_meV_per_atom": 55, "magnetic_order": "none"}, "run_times": {"this_property": ["Our DFT code, r²SCAN+rVV10 single point with Bader charges (7 atoms, 135 k-points): 65 s on 4 vCPUs (Intel Xeon)."]}}